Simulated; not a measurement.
{"formula": "TaNbCo2", "space_group": "P2_1/m", "property": "magnetic ground state among collinear orders", "method": {"name": "r²SCAN", "program": "dft", "known_error": "On metals of V to Ni other than oxides and halides in our tests, it told rightly whether a magnet has a net moment or is an antiferromagnet in 82 of 96, made strong magnets' net moments 14% too large on average, and gave moments to 13 of 22 that have no magnetic order. Its competing phases and elements may have used any of our builds. Put on one zero, their energies agreed within 0.13 meV per atom in nine of ten, but about one magnetic run in fifty ended in another state."}, "notes": ["The moments are spins alone, and a site's is that within a sphere whose radius is about 0.4 of its atom's shortest bond.", "A label such as Co1 counts that element's sites, in the structure's order.", "The values with spin–orbit coupling rest on a further run, with no atom moved and the spins started along c. All the others leave it out.", "r²SCAN puts the magnetic metals Cr, Fe and Co too low in energy beside many of their compounds, so one that has been made can seem unstable, most of all where that element is among its competing phases.", "Plain r²SCAN's moments in the antiferromagnetic metals that we tested were about right where the measured ones are large, but 1 to 2 μB too high where those are about 2 μB or less. Plain r²SCAN also gives moments, small or large, to many metals that have no magnetic order."], "caution": "Some of these results are doubtful; see the notes after them.", "values": {"magnetic_order": "antiferromagnetic", "kind_of_order_is_decided_in_this_method": true, "net_moment_μB_per_formula_unit": 0.0, "site_moments_μB": {"Ta": [0.05, -0.05], "Nb": [0.04, -0.04], "Co1": [0.89, -0.89], "Co2": [0.92, -0.92]}, "with_spin_orbit": {"sizes_of_spin_moments_μB": {"Co": 0.89}}, "without_it_on_the_same_k_points": {"sizes_of_spin_moments_μB": {"Co": 0.9}}, "list_of_orders": [{"order": "the ground state's order (spins opposed in all of the Co1–Co2 pairs at 2.62 Å, none at 2.96 Å and none at 2.99 Å)", "energy_meV_per_magnetic_atom": -35}, {"order": "spins opposed in all of the Co1–Co2 pairs at 2.62 Å, all at 2.96 Å and all at 2.99 Å (0.6 μB on Co)", "energy_meV_per_magnetic_atom": -6.5}, {"order": "spins opposed in all of the Co1–Co2 pairs at 2.62 Å, none at 2.96 Å and all at 2.99 Å (0.5 μB on Co)", "energy_meV_per_magnetic_atom": -5.9}, {"order": "parallel spins (0.4 μB on Co)", "energy_meV_per_magnetic_atom": 0}]}, "structure": {"cell": {"a": 4.979, "b": 4.039, "c": 5.952, "beta": 107.4}, "sites": [["Ta", "2e", 0.2159, 0.25, 0.4297], ["Nb", "2e", 0.2136, 0.25, 0.9277], ["Co", "2e", 0.6759, 0.25, 0.295], ["Co", "2e", 0.6752, 0.25, 0.7929]], "relaxed_in": "r²SCAN", "starting_structure": "a calculated one from the Alexandria database"}, "ground_state": {"method": "r²SCAN", "program": "dft", "energy_above_hull_meV_per_atom": 67}, "notes_on_the_results": {"notes": ["By their coarse meshes of k-points, the list's energies can be several meV off.", "Spins are opposed in all of the Co1–Co2 pairs at 2.62 Å and in none at 2.96 Å. The spins form alternating (010) layers, 2.0 Å apart.", "This is the lowest state found from 34 collinear starts. The list's distances and energies, per Co, are from rougher runs with fewer k-points, on one structure close to the final one. With the two compared states relaxed and with the full k-points, this state lies 19.2 meV per Co below the state without moments."]}}